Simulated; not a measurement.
{"formula": "ErCu3O2(SeO3)2Cl", "space_group": "Pmmn", "property": "orbital make-up of the electronic states", "method": {"name": "r²SCAN+U (U = 3 eV on Cu), with Löwdin's projections of the states", "program": "our DFT code", "known_error": "In our tests on eleven compounds of Cr to Ni, VASP's U, which acts on other orbitals than our DFT code's, gave the d states 1 to 9 points more of the valence edge, in one made the lowest empty state another band's, and moved the d states' centre up by up to 0.4 eV and the anion's p down by up to 0.6 in the five where those were compared, while another choice of orbitals often changes a share by 10 to 60% of itself."}, "notes": ["Our DFT code projects the states on free atoms' orbitals, made orthogonal by Löwdin's method, and our own script averages over energy, so counts and shares are approximate.", "A shell's centre is the mean energy of the middle 80% of its filled states, over all its element's atoms, and its marks are the means around their 10% and 90% points. Its count includes its share of the bonds, so a formally empty shell has one too.", "What a shell has below the lowest energy that is counted, as in the 2s bands of N, O and F, is left out, so its count can be short.", "Energies are from the valence-band top, and states are counted down to −12 eV. A shell may have gaps between its marks, so its centre is a mean and needn't be a level. Weight in a distant band can pull a mark far out, and the centre too.", "The U lowers the filled states of the shell that it acts on and raises the empty ones, so these figures depend on its size.", "The shares of the highest filled and the lowest empty state are means over any states that are degenerate with them. Those within 0.3 eV can differ, since a flatter band nearby can outweigh that state.", "The rest of the states lies in shells that aren't named, such as most elements' outer s, or in no orbital, as between the atoms. Most metals' empty p shells aren't projected on, so their neighbours' counts and shares take in part of that weight.", "The d shell of Er is wide enough to take in part of the neighbours' states, so its weight in the filled states can be too high.", "These states are calculated without spin–orbit coupling, which would split Se 4p.", "The remaining notes are on the crystal's structure and ground state.", "Er is calculated as trivalent, with its 4f electrons held in the core, so their moment and levels are left out. Its PAW file is pslibrary's, regenerated with an added f projector that was set by agreement with VASP.", "In our tests on ten oxides and oxychlorides of divalent Cu, the gap in r²SCAN with a U missed measured ones by 0.4 eV on average, and was from 1.0 too narrow to 0.4 too wide.", "r²SCAN+U can choose the wrong magnetic order, or give one to a crystal that really has none."], "caution": "The crystal's structure or ground state is in some doubt; see the notes after the results.", "structure": {"origin_choice": 2, "cell": {"a": 6.271, "b": 9.409, "c": 6.969}, "sites": [["Er", "2a", 0.25, 0.25, 0.2634], ["Cu", "2a", 0.25, 0.25, 0.7943], ["Cu", "4c", 0, 0, 0], ["Se", "4e", 0.25, 0.5615, 0.589], ["Cl", "2b", 0.25, 0.75, 0.1417], ["O", "4e", 0.25, 0.1122, 0.9973], ["O", "4e", 0.25, 0.1194, 0.5732], ["O", "8g", 0.0377, 0.5894, 0.7378]], "relaxed_in": "r²SCAN+U (U = 3 eV on Cu)", "starting_structure": "a measured one from the Crystallography Open Database"}, "values": {"filled_shells": {"Er 5d": {"electrons_per_atom": 1.1, "centre_eV": -4.39, "lower_mark_eV": -7.2, "upper_mark_eV": -1.9}, "Cu 3d": {"electrons_per_atom": 9.2, "centre_eV": -3.57, "lower_mark_eV": -5.6, "upper_mark_eV": -1.7}, "Se 4p": {"electrons_per_atom": 2.1, "centre_eV": -5.89, "lower_mark_eV": -7.6, "upper_mark_eV": -2.4}, "Cl 3p": {"electrons_per_atom": 5.7, "centre_eV": -1.09, "lower_mark_eV": -3.1, "upper_mark_eV": -0.5}, "O 2p": {"electrons_per_atom": 4.9, "centre_eV": -3.76, "lower_mark_eV": -7.0, "upper_mark_eV": -1.4}}, "shares_within_0.3_eV_of_the_valence_band_top_percent": {"O 2p": 53, "Cu 3d": 22, "Cl 3p": 19, "Se 4p": 2, "the rest": 4}, "shares_within_0.3_eV_of_the_conduction_band_bottom_percent": {"Cu 3d": 63, "O 2p": 22, "Se 4p": 4, "Er 5d": 1, "Cl 3p": 1, "the rest": 9}, "shares_of_the_highest_filled_state_percent": {"O 2p": 62, "Cu 3d": 24, "Cl 3p": 9, "Se 4p": 1, "the rest": 3}, "shares_of_the_lowest_empty_state_percent": {"Cu 3d": 70, "O 2p": 16, "Se 4p": 2, "Er 5d": 2, "the rest": 10}, "other_spins_edge_below_the_valence_band_top_eV": 0.17, "other_spins_edge_above_the_conduction_band_bottom_eV": 1.36, "top_and_bottom_have_opposite_spins": true}, "ground_state": {"method": "r²SCAN+U", "program": "our DFT code", "energy_above_hull_meV_per_atom": 0, "magnetic_order_without_4f_moments": "ferromagnetic", "kind_of_order_is_decided_in_this_method": false}, "notes_on_the_results": {"notes": ["The remaining notes are on the crystal's structure and ground state.", "The magnetic order is undecided, since the lowest states are too close to rank with confidence.", "The gap depends on the order: in r²SCAN+U and on the same k-points, another state, with opposed spins and no net moment, has a gap that is 0.09 eV wider.", "The electrons with a U may settle in several states, and this is the lowest that a search found in this cell."]}, "run_times": {"this_property": ["Our DFT code, r²SCAN+U single point with density of states (30 atoms, 48 k-points, 432-point k-mesh for the density of states, spin-polarised): 2.6 min on 16 vCPUs (AMD EPYC)."]}}